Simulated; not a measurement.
{"series": "Exchange of X in Ta(NtBu)X3 with HF, in the gas", "what_changes": "the ligand X", "about": "These values are gathered from the members' own records, and the series may have further members that aren't given here. A pair of members is compared in the methods that have both. The methods disagree on it if two put it in opposite orders, each by more than any stated margin, and it's otherwise too close to tell if one is within that margin. Signs are counted likewise. A percentage is null where the mean size is within the margin. Agreement between methods doesn't show that they're right.", "quantities": [{"quantity": "the reaction's enthalpy at 298 K, in kJ/mol", "methods_and_checks": ["Single points, in Gaussian bases, on PBE0-D3(BJ) structures, with shared vibrational and spin–orbit terms. CCSD(T) is in a triple-zeta basis, with MP2's correction to quadruple zeta. A member may never have been made. The check that follows covers only the members that are marked as within it. On 30 measured exchange enthalpies (nearly all the mean, per ligand, of replacing all of a centre's halides, methyls or hydrides with HF or water), ωB97M-V is off by a mean of 5 kJ/mol (11%), and passes the marks that were set beforehand."], "members": [{"member": "Ta(NtBu)(NMe2)3 (X = NMe2, dimethylamido)", "ωB97M-V": -90.1, "PBE0-D3(BJ)": -85.9, "r²SCAN-D4": -95.0, "ωB97M(2)": -84.5, "CCSD(T)": -83.9}, {"member": "Ta(NtBu)(NEtMe)3 (X = NEtMe, ethylmethylamido)", "ωB97M-V": -92.3, "PBE0-D3(BJ)": -89.2, "r²SCAN-D4": -98.9, "ωB97M(2)": -86.6}, {"member": "Ta(NtBu)(NEt2)3 (X = NEt2, diethylamido)", "ωB97M-V": -93.0, "PBE0-D3(BJ)": -90.0, "r²SCAN-D4": -101.5, "ωB97M(2)": -87.5}], "agreement": {"margin": 4.0, "all methods": {"on_each_member's_sign": {"agree": 3, "disagree": 0}, "on_each_pair's_order": {"agree": 0, "disagree": 0, "too_close_to_tell": 3}}, "PBE0-D3(BJ) against ωB97M-V": {"on_each_member's_sign": {"agree": 3, "disagree": 0}, "on_each_pair's_order": {"agree": 0, "disagree": 0, "too_close_to_tell": 3}, "mean_difference": 3.43, "mean_absolute_difference_as_percent_of_the_mean_size": 3.7, "mean_absolute_difference_in_changes_between_members_as_percent_of_their_mean_size": null}, "r²SCAN-D4 against ωB97M-V": {"on_each_member's_sign": {"agree": 3, "disagree": 0}, "on_each_pair's_order": {"agree": 0, "disagree": 0, "too_close_to_tell": 3}, "mean_difference": -6.67, "mean_absolute_difference_as_percent_of_the_mean_size": 7.3, "mean_absolute_difference_in_changes_between_members_as_percent_of_their_mean_size": null}, "ωB97M(2) against ωB97M-V": {"on_each_member's_sign": {"agree": 3, "disagree": 0}, "on_each_pair's_order": {"agree": 0, "disagree": 0, "too_close_to_tell": 3}, "mean_difference": 5.6, "mean_absolute_difference_as_percent_of_the_mean_size": 6.1, "mean_absolute_difference_in_changes_between_members_as_percent_of_their_mean_size": null}}}, {"quantity": "the saddle point's enthalpy over the separate reactants at 298 K, in kJ/mol", "methods_and_checks": ["Single points, in Gaussian bases, on PBE0-D3(BJ) structures, with shared vibrational and spin–orbit terms. CCSD(T) is in a triple-zeta basis, with MP2's correction to quadruple zeta. A member may never have been made. The check that follows covers only the members that are marked as within it. A check on 9 measured activation energies (of β-hydride elimination from alkyls of B, Al and Ga, and of the decay of SiH4, Si2H6 and GeH4) missed its marks, as only 5 gave a saddle in PBE0. With ωB97M-V added for such saddles, 9 of the same cases give one, and ωB97M-V is off by a mean of 10 kJ/mol (6.3%), and most on Si2H6, whose saddle lies under its products. Its changes between like molecules are 83% off, and too few are clear for a verdict. Any complex of the two reactants isn't calculated here. Where a Lewis acid meets a base such as NH3 or H2O, the barrier from their complex can be higher by 100 kJ/mol or more."], "members": [{"member": "Ta(NtBu)(NMe2)3 (X = NMe2, dimethylamido)", "note": "The saddle lies below the separate reactants, which first bind to each other.", "ωB97M-V": -29.7, "PBE0-D3(BJ)": -32.3, "r²SCAN-D4": -41.6, "ωB97M(2)": -30.9, "CCSD(T)": -27.8}, {"member": "Ta(NtBu)(NEtMe)3 (X = NEtMe, ethylmethylamido)", "note": "The saddle lies below the separate reactants, which first bind to each other.", "ωB97M-V": -34.3, "PBE0-D3(BJ)": -35.8, "r²SCAN-D4": -45.1, "ωB97M(2)": -34.2}, {"member": "Ta(NtBu)(NEt2)3 (X = NEt2, diethylamido)", "note": "The saddle lies below the separate reactants, which first bind to each other.", "ωB97M-V": -33.3, "PBE0-D3(BJ)": -34.0, "r²SCAN-D4": -44.7, "ωB97M(2)": -32.9}], "agreement": {"margin": 4.0, "all methods": {"on_each_member's_sign": {"agree": 3, "disagree": 0}, "on_each_pair's_order": {"agree": 0, "disagree": 0, "too_close_to_tell": 3}}, "PBE0-D3(BJ) against ωB97M-V": {"on_each_member's_sign": {"agree": 3, "disagree": 0}, "on_each_pair's_order": {"agree": 0, "disagree": 0, "too_close_to_tell": 3}, "mean_difference": -1.6, "mean_absolute_difference_as_percent_of_the_mean_size": 4.9, "mean_absolute_difference_in_changes_between_members_as_percent_of_their_mean_size": null}, "r²SCAN-D4 against ωB97M-V": {"on_each_member's_sign": {"agree": 3, "disagree": 0}, "on_each_pair's_order": {"agree": 0, "disagree": 0, "too_close_to_tell": 3}, "mean_difference": -11.4, "mean_absolute_difference_as_percent_of_the_mean_size": 35.0, "mean_absolute_difference_in_changes_between_members_as_percent_of_their_mean_size": null}, "ωB97M(2) against ωB97M-V": {"on_each_member's_sign": {"agree": 3, "disagree": 0}, "on_each_pair's_order": {"agree": 0, "disagree": 0, "too_close_to_tell": 3}, "mean_difference": -0.233, "mean_absolute_difference_as_percent_of_the_mean_size": 1.7, "mean_absolute_difference_in_changes_between_members_as_percent_of_their_mean_size": null}}}]}